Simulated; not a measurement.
{"formula": "LaPt", "space_group": "Cmcm", "property": "an error bar on a formation energy", "method": {"name": "BEEF-vdW's ensemble, starting from the crystal as relaxed in r²SCAN", "program": "VASP 6.6.1", "settings": {"compare": "elements"}, "run_in": "BEEF-vdW", "as_run": ["Energies in BEEF-vdW, by VASP. Each spread is one standard deviation over its ensemble of functionals, with the structures and densities held.", "The crystal was relaxed again in BEEF-vdW, without spin, as its ground state had no moments, and its volume grew by 3.3%."], "by_quantity": ["formation energy: BEEF-vdW, with its ensemble's spread"], "in_general": "The crystal, its elements and competing phases are relaxed in BEEF-vdW, which has an ensemble of variants (Wellendorff et al., 2012). All variants are GGAs with the same dispersion, so their spread misses shared errors. Of our 124 nonmagnetic compounds, 65% had a measured enthalpy within one spread. BEEF-vdW's formation enthalpies averaged 0.18 eV per atom too shallow for insulators, 0.12 for carbides, nitrides and borides, and about right for intermetallics. VASP gives the energies, their parts, forces and stresses, and ASE makes the ensemble's members from the parts. Our own scripts step the structures to their minima, take differences between phases, and work out the members' spread and shares."}, "notes": ["Energies in BEEF-vdW, by VASP. Each spread is one standard deviation over its ensemble of functionals, with the structures and densities held.", "It wasn't set against any competing phase."], "values": {"formation_energy_in_BEEF-vdW_in_eV_per_atom": -1.196, "spread_of_the_formation_energy_over_BEEF-vdW's_ensemble_in_eV_per_atom": 0.187}, "structure": {"cell": {"a": 3.987, "b": 11.176, "c": 4.541}, "sites": [["La", "4c", 0, 0.1352, 0.25], ["Pt", "4c", 0, 0.4081, 0.25]], "relaxed_in": "r²SCAN", "starting_structure": "a calculated one from the Materials Project"}, "notes_on_the_results": {"notes": ["The crystal was relaxed again in BEEF-vdW, without spin, as its ground state had no moments, and its volume grew by 3.3%.", "Formation energy: −1.196 eV per atom, with a spread of 0.187, from double hcp La (space group P6_3/mmc) and fcc Pt (space group Fm-3m, ferromagnetic in BEEF-vdW, unlike the real metal)."], "on_the_method": {"uncertainty_of_the_calculation": {"formation energy": "0.19 eV per atom"}}}, "run_times": {"this_calculation": ["VASP, BEEF-vdW single point (4 atoms, 48 k-points, light settings): 21 s on 16 vCPUs (AMD EPYC).", "The learned potential PET-OMat, finite-difference Hessian to precondition DFT's relaxation, 2 runs (4 atoms): 8 to 12 s each on 4 vCPUs (Intel Xeon).", "VASP, BEEF-vdW relaxation, 2 runs (4 atoms, 5 steps): 2.6 min (200 k-points) and 8.5 min (1,050 k-points) on 16 vCPUs.", "VASP, BEEF-vdW single point with its error ensemble, 3 runs: from 28 s (1 atom, 19×19×19 k-mesh, spin-polarised) to 2.2 min (4 atoms, 1,050 k-points) on 16 vCPUs, summing to 4.7 min.", "Together these used 4.3 vCPU-hours."]}}